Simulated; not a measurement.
{"formula": "YSc4Pd5", "space_group": "P4/mmm", "property": "Bader charges", "method": {"name": "r²SCAN, with Bader's analysis of the density", "program": "our DFT code", "known_error": "In our tests on over 100 crystals, our DFT code's and VASP's mean charges of an element differed by 0.01 e in the median, and by about 0.3 e at most, in perchlorates, where our DFT code's match a calculation with all the electrons."}, "notes": ["A Bader charge is not an oxidation state: in a salt it's usually smaller, and in an alloy it also counts how the atoms share the space.", "Our own script averages the atoms' charges, and gives any maximum of the density on a bond between two like atoms of a non-metal or metalloid to those atoms.", "Electrons between the atoms, as in an electride, count as an atom's unless the density has a maximum there."], "values": {"mean_charges_e": {"Y": 1.62, "Sc": 1.6, "Pd": -1.6}, "mean_basin_volumes_Å3": {"Y": 15.7, "Sc": 10.9, "Pd": 25.2}}, "structure": {"cell": {"a": 3.339, "c": 16.624}, "sites": [["Y", "1a", 0, 0, 0], ["Sc", "2g", 0, 0, 0.2085], ["Sc", "2g", 0, 0, 0.4031], ["Pd", "1d", 0.5, 0.5, 0.5], ["Pd", "2h", 0.5, 0.5, 0.1177], ["Pd", "2h", 0.5, 0.5, 0.3085]], "relaxed_in": "r²SCAN", "starting_structure": "a calculated one from the Alexandria database"}, "ground_state": {"method": "r²SCAN", "program": "our DFT code", "energy_above_hull_meV_per_atom": 9, "magnetic_order": "none"}, "run_times": {"this_property": ["Our DFT code, r²SCAN single point with Bader charges (10 atoms, 484 k-points): 30 s on 4 vCPUs (AMD EPYC)."]}}